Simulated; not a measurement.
{"property": "adsorption energy", "adsorbate": "InMe3", "adsorbate_name": "trimethylindium", "adsorbate_formula": "C3H9In", "surface": "bare monoclinic ZrO₂(001)", "series": ["Adsorption of InMe3 on monoclinic ZrO₂(001), changing how the surface is ended"], "definition": "The energy of the slab with one adsorbate, less those of the relaxed clean slab and the free adsorbate, so that a negative one means binding. It has no zero-point, thermal or spin–orbit term.", "method": "Plane-wave PAW DFT, with a dipole correction and Gaussian smearing of 0.01 eV, extrapolated to none. r²SCAN+rVV10 relaxed the slabs at a cutoff of 570 eV with the Γ point. rev-vdW-DF2, RPBE-D3, HSE06-D3 and ωB97M-V are self-consistent single points on those structures, at 510 eV (570 for ωB97M-V). D3 is the dftd3 library's, with zero damping for RPBE and Becke–Johnson damping for HSE06. The free adsorbate is in a box, at Γ, relaxed from a conformer that the learned potential OrbMol chose. The DFT code's cutoffs are the middle of a smooth edge, and its single points have its search for lower electronic states. The slab's runs have no spin, and that with the adsorbate was tested for a magnetic state.", "slab": "The slab was cut from the bulk crystal, with 4 trilayers, of which the lowest is held. Its back is bare and relaxed. Its cell has 64 O and 32 Zr, and one adsorbate on one side, which is 0.93 per nm².", "search": "The learned potential PET-MAD with D3 and another learned potential proposed poses from 240 starts and 48 further moves. DFT took a few steps in 10 trials, and went on to relax 4. The search was for the whole molecule, and didn't look for its reactions, whose products may lie much lower. Starts were put in contact, so a barrier may lie between the gas and a structure here.", "known_errors": "Against 25 measured energies of small molecules on bare MgO, TiO₂ and ZnO, r²SCAN+rVV10 passed our check. It missed them by 0.12 eV on average (20% of their mean), always binding too strongly, and changes between like cases by 0.08 eV (23%). The other methods' errors in the energies were 9% in rev-vdW-DF2, 17% in RPBE-D3, 24% in HSE06-D3 and 19% in ωB97M-V. None of those adsorbates had In, so this case counts as unchecked. In 76 adsorptions of molecules on silicon and, less often, its oxide and nitride, mostly weak ones, the mean differences from our values corrected to CCSD(T) were 8% (0.05 eV) for r²SCAN+rVV10, 10% for rev-vdW-DF2, 12% for ωB97M-V, 15% for RPBE-D3 and 17% for HSE06-D3. In 70 random cases, two searches that were at least as thorough as this one differed by over 0.05 eV in five (by up to 1.2 eV, or about 50%), and in a sixth only one of them found a minimum with the molecule whole. So a lower structure is missed in a few per cent or more. In 25 cases, 1.3 to 2 times the area moved the energy by 0.02 eV on average (1%), and 0.19 at most. In 27 cases on nine crystalline faces, a slab half as thick again moved it by 0.01 eV on average (1%) and 0.08 at most, but on rutile TiO₂(110) the thickness moved it by up to 0.3 eV (12%).", "notes": ["The energies here count from a higher, metastable form."], "adsorption_energy_eV": {"r²SCAN+rVV10": -1.56, "rev-vdW-DF2": -1.17, "RPBE-D3": -1.05, "HSE06-D3": -1.67, "ωB97M-V": -1.57}, "agreement": "The 5 functionals agree on the sign. They span 0.62 eV, or 40% of r²SCAN+rVV10's value.", "log10_of_the_desorption_rate_per_s": {"about": "Only an estimate, which takes the binding energy for the barrier. Its prefactor of 1e16 per second is assumed, and could be off by two or three powers of ten. Each 0.1 eV of error in the energy is about another, and r²SCAN+rVV10 mostly binds too strongly, so the true rate is probably higher, and may lie outside the range. A reaction may come first.", "150 °C": {"r²SCAN+rVV10": -3, "range_over_the_functionals": [-4, 3]}, "300 °C": {"r²SCAN+rVV10": 2, "range_over_the_functionals": [1, 7]}}, "in_r²SCAN+rVV10": {"geometry": {"about": "A bond here is a distance within 0.4 Å of the sum of two covalent radii, or 0.3 Å with H.", "binding": "1 of its C is bonded to 1 Zr of the surface; its In is bonded to 1 O of the surface.", "bonds_to_the_surface": {"adsorbate C (which had bonds to 3 H and 1 In) to surface Zr (which had bonds to 5 O)": {"ang": [2.49], "bond_index_ICOBI": [0.4]}, "adsorbate In (which had bonds to 3 C) to surface O (which had bonds to 2 Zr)": {"ang": [2.19], "bond_index_ICOBI": [0.44]}}, "height_of_its_lowest_C_over_the_outermost_O_ang": 1.4, "its_most_changed_bonds_free_and_adsorbed_ang": {"In–C": [[2.169, 2.368], [2.169, 2.145], [2.169, 2.16]], "C–H": [[1.089, 1.106], [1.093, 1.098], [1.09, 1.094], [1.091, 1.094]]}, "angles_free_and_adsorbed_deg": {"at its bonded In": [[119.3, 120.0, 120.7], [101.8, 104.3, 140.2]]}, "largest_move_in_the_slab_but_for_H_ang": {"O": 0.31}, "shortest_distance_to_its_periodic_images_ang": 5.36}, "parts_of_the_energy_eV": {"straining_the_slab": 0.59, "straining_the_adsorbate": 0.97, "between_its_periodic_images_without_the_slab": -0.01, "joining_the_two_in_those_shapes": -3.11}, "rVV10's_term_within_the_whole_eV": -0.48, "bader_charges_e": {"net_on_the_adsorbate's_atoms": 0.05, "at_its_closest_bonds_before_and_after": {"adsorbate C (which had bonds to 3 H and 1 In)": [-0.38, -0.61], "surface Zr (which had bonds to 5 O)": [2.61, 2.59], "adsorbate In (which had bonds to 3 C)": [1.23, 1.34], "surface O (which had bonds to 2 Zr)": [-1.3, -1.33]}}, "dipole_of_the_free_adsorbate_debye": 0.01, "shift_of_the_vacuum_level_on_adsorption_eV": -0.44, "structure": {"about": "In Å, from the slab's nearest atom, with z along the outward normal.", "cell_ang": [[10.255, 0.0, 0.0], [0.0, 10.464, 0.0], [0.0, 0.0, 31.0]], "adsorbate": ["In -0.40 0.36 2.12", "C -0.26 2.49 2.44", "H -0.81 2.73 3.35", "H -0.73 3.08 1.64", "H 0.78 2.81 2.54", "C -2.68 0.11 1.55", "H -3.59 0.44 1.00", "H -2.96 0.49 2.54", "H -2.71 -0.98 1.60", "C 0.12 -1.49 3.08", "H 0.30 -1.35 4.14", "H -0.71 -2.18 2.95", "H 1.00 -1.91 2.61"], "nearest_atoms_of_the_slab": ["O 0.00 0.00 0.00", "O -5.51 -0.06 -0.01", "O -3.10 -2.82 0.26", "Zr -1.93 1.30 -0.51", "O -3.10 2.72 0.26", "O 2.08 2.53 0.28", "Zr -4.22 -1.41 -0.79", "O -0.30 5.20 0.03", "O 2.11 -2.73 0.27", "O -2.66 -0.26 -1.65", "Zr 0.87 3.81 -0.81", "O -0.59 2.53 -1.35", "Zr 1.00 -1.48 -0.90", "O -2.99 2.26 -2.31", "O -5.70 2.55 -1.42", "Zr -6.97 1.25 -0.66", "Zr -1.81 -4.00 -0.65"]}}, "orbital_levels_from_the_vacuum_eV": {"about": "A thin slab's edges differ from a thick crystal's, and may be those of either face. An empty level within 1.2 eV of the vacuum is left out.", "r²SCAN+rVV10": {"clean_slab_over_the_whole_zone": {"highest_filled": -7.34, "lowest_empty": -3.36}, "free_adsorbate": {"highest_filled": -6.04, "lowest_empty": -1.29}, "with_the_adsorbate_on_the_mesh": {"highest_filled": -6.26, "lowest_empty": -2.91, "shares_of_those_on_the_adsorbate": [0.8, 0.0]}}, "HSE06": {"clean_slab_over_the_whole_zone": {"highest_filled": -8.05, "lowest_empty": -2.99}, "free_adsorbate": {"highest_filled": -6.61, "lowest_empty": -1.21}, "with_the_adsorbate_on_the_mesh": {"highest_filled": -6.79, "lowest_empty": -2.56, "shares_of_those_on_the_adsorbate": [0.83, 0.0]}}}, "runs_below": "They are those on the slab with its adsorbate, and any that ran out of memory. The references' had like inputs, and are left out with their warnings. The first steps were stopped after six on purpose, which the DFT code can call a failure.", "run_times": ["relaxations with a learned potential, and not DFT (109 atoms): 15 s on one shared H100.", "search for poses with the learned potential PET-MAD-S 1.6.0 and D3 (109 atoms): 780 s on 16 vCPUs (Intel Xeon).", "r²SCAN+rVV10 first steps from several poses in the DFT code, 3 runs (109 atoms): 275 to 369 s each on 8 vCPUs (AMD EPYC, Intel Xeon).", "r²SCAN+rVV10 relaxation, 4 runs (109 atoms): 284 to 479 s each on 8 vCPUs (AMD EPYC, Intel Xeon).", "r²SCAN+rVV10 single point, 2 runs (109 atoms): 152 to 196 s each on 8 vCPUs (AMD EPYC).", "rev-vdW-DF2 and RPBE single points (109 atoms): 57 s on 8 vCPUs (Intel Xeon).", "HSE06 single point (109 atoms): 368 s on 8 vCPUs (AMD EPYC).", "ωB97M-V single point (109 atoms): 1,196 s on 8 vCPUs (AMD EPYC)."]}